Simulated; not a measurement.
{"material": "amorphous La₂O₃", "defect": "interstitial H", "method": "These results are calculated by density functional theory, in the hybrid HSE06 unless a key names another functional. The film is modelled by 6 periodic cells, with no surface, which were chosen from 9 for a low energy and a wide gap. First the learned potential PET-MAD-S 1.6 quenched them from the melt at about 400 K/ps, with springs to keep hot anions from pairing. r²SCAN then aged each by keeping whichever of over 100 local disturbances lowered it, and r²SCAN+rVV10 relaxed it to zero stress. Plain r²SCAN then relaxed its atoms once more. Each site is a random hollow of a cell. The film only relaxes about the defect, and isn't melted or annealed with it, so an impurity that was there during growth may be bonded otherwise. The search can move the defect by a bond or more, and to another place at each charge. Our plane-wave PAW DFT code relaxed each charge at fixed volume and spin, first in r²SCAN (500 eV) from distorted starts and from the neighbouring charges' structures, and then in HSE06 (450 eV) from the best of those, at Γ. Spin–orbit coupling and zero-point motion are left out. Charged cells have Kumagai and Oba's correction, and vertical levels that of Gake et al., both in our own code, with the film's dielectric constants from perturbation theory in r²SCAN, at Γ in one to three of its cells.", "known_error": "In our tests, mostly on vacancies, H and main-group guests in oxides and nitrides, a site's thermodynamic level in HSE06 moved by 0.05 eV in VASP at the same structures (root mean square), by 0.2 in a cell four times as large, and by 0.2 with 60% more starts, which moved a mean of six sites by 0.1. Most hardly moved, and a few by 1 eV or more. Those starts moved HSE06's vertical levels by 0.4 eV, and formation energies in both HSE06 and r²SCAN by 0.2, apart from two sites in Si₃N₄. Where we compared them, HSE06's gaps of such cells lay from about 1.5 eV under measured ones (SiO₂ and AlN) to about 1 over (Nb₂O₅), so whether a level near an edge is in a real film's gap isn't settled.", "check_against_measurements": "In HSE06, eleven vertical levels in amorphous oxides were 0.9 eV from measured absorption, photoemission and detrapping energies (root mean square), which misses our bar of 0.6, though an absorption also has the attraction that these leave out. The error in a change was 1.2 eV, against 2.1 for predicting none. HSE06's thermodynamic levels in two silicate glasses failed against redox potentials in melts: under 80% of pairs were in order, and changes were worse than predicting none. A melt compensates each charge and these cells don't, and the errors follow the defect's charge, by about 1 eV for each unit.", "definitions": "A level is the Fermi level at which two relaxed charges are equal in energy, whatever barrier lies between them. A vertical level keeps the atoms of its first charge, and has no attraction between electron and hole. Each method's edges are its own highest filled and lowest empty levels of the same cell with nothing added. They can be tail states, and they and the film's own traps can lie on the miscoordinated atoms that a fast quench leaves. U is the level at which a charge gains an electron less that at which it loses one. It is given only at sites where every carrier is on or beside the defect, so its mean needn't be the difference of the mean levels. A carrier counts as spread if under about half of it lies in a sphere of 15 atoms' volume. So small a cell can't hold a shallow, hydrogen-like state. A state with no unpaired electron is spin-restricted. Each method has its own state of each charge, which is the lowest that it found, except that one with a spread carrier has to be 0.7 eV lower to count, and one with a carrier trapped elsewhere 0.5 eV. Charges that weren't tried can be lower, as the film itself can trap further carriers. A bond is any contact within 0.45 Å of the covalent radii's sum that no third atom bridges at over 80°. Formation energies have the Fermi level at the method's own valence edge, and exchange atoms with H₂ molecules. They leave out what the glass itself gained, where undoing the defect shows a gain. An atom's spin or share is that in its Voronoi cell.", "charges_tried": ["+1", "0", "−1"], "site": "9 of 12", "place_angstrom": [4.78, 10.79, 8.33], "the_host_cells_atoms_by_number_of_bonds_in_r2scan": {"La": {"5": 4, "6": 26, "7": 11, "8": 1}, "O": {"3": 3, "4": 49, "5": 10, "6": 1}}, "structure_before_relaxing_made_from_the_r2scan_host": {"lattice_angstrom": [[12.016, 0.162, -0.108], [0.164, 12.496, -0.089], [-0.107, -0.09, 12.37]], "positions_angstrom": {"La1": [8.09, 1.04, 2.44], "La2": [10.42, 8.41, 5.29], "La3": [-0.1, 2.39, 2.33], "La4": [3.98, 11.62, 10.92], "La5": [6.99, 3.82, 8.95], "La6": [6.84, 1.63, 11.67], "La7": [10.46, 0.33, 5.22], "La8": [6.87, 6.96, 11.58], "La9": [8.24, 8.17, 2.29], "La10": [6.95, 2.65, 5.37], "La11": [9.88, 7.03, 9.17], "La12": [1.73, 8.96, 7.64], "La13": [0.61, 5.46, 6.5], "La14": [4.09, 5.59, 7.23], "La15": [5.44, 10.59, 2.0], "La16": [4.31, 4.54, 11.42], "La17": [10.5, 10.83, 1.85], "La18": [5.06, 8.24, 4.88], "La19": [2.74, 5.06, 3.24], "La20": [1.53, 2.1, 5.25], "La21": [10.28, 0.56, 11.14], "La22": [1.36, 2.12, 11.33], "La23": [0.82, 9.83, 11.17], "La24": [10.09, 4.97, 3.71], "La25": [1.81, 8.53, 3.94], "La26": [10.39, 3.1, 8.25], "La27": [7.29, 0.26, 8.06], "La28": [10.23, 10.38, 8.37], "La29": [7.69, 10.49, 11.68], "La30": [0.91, -0.04, 8.38], "La31": [6.61, 9.13, 8.41], "La32": [4.17, 1.62, 1.96], "La33": [3.94, 2.12, 8.11], "La34": [3.46, 7.8, 0.71], "La35": [1.84, 11.6, 1.88], "La36": [6.62, 4.45, 1.97], "La37": [7.77, 6.21, 6.21], "La38": [7.89, 10.69, 4.97], "La39": [4.38, 11.75, 5.57], "La40": [9.56, 4.2, 12.11], "La41": [11.58, 7.22, 1.03], "La42": [1.01, 6.06, 10.17], "O43": [9.82, 9.05, 0.65], "O44": [1.26, 7.61, 11.94], "O45": [11.86, 8.51, 9.18], "O46": [8.92, 2.59, 10.29], "O47": [5.72, 7.41, 7.06], "O48": [6.34, 10.86, 6.94], "O49": [0.58, 9.56, 2.28], "O50": [10.22, 6.06, 5.81], "O51": [6.15, 2.35, 3.12], "O52": [3.91, 8.79, 2.81], "O53": [0.32, 0.38, 3.64], "O54": [2.62, 3.73, 6.58], "O55": [11.26, 2.4, 12.38], "O56": [11.62, 11.53, 9.78], "O57": [3.37, 6.47, 4.98], "O58": [8.02, 0.51, 4.67], "O59": [4.53, 4.22, 9.1], "O60": [2.13, 6.62, 8.14], "O61": [2.72, 0.95, 9.76], "O62": [5.93, 1.59, 9.54], "O63": [8.09, 8.43, 10.17], "O64": [5.25, 2.86, 0.33], "O65": [6.81, 4.64, 11.18], "O66": [5.87, 10.48, 10.16], "O67": [5.72, 10.38, 4.26], "O68": [11.59, 5.16, 8.44], "O69": [8.32, 2.35, 7.31], "O70": [7.88, 10.73, 2.4], "O71": [11.08, 4.86, 1.6], "O72": [0.34, 4.13, 4.52], "O73": [11.8, 1.82, 9.55], "O74": [8.12, 6.11, 1.14], "O75": [1.67, 6.81, 2.33], "O76": [3.26, 9.58, 5.79], "O77": [7.74, 4.77, 4.2], "O78": [6.17, 4.46, 6.73], "O79": [0.59, 7.74, 5.82], "O80": [8.89, 12.37, 12.69], "O81": [10.71, 6.13, 11.22], "O82": [5.46, 1.21, 6.56], "O83": [3.86, 12.18, 3.16], "O84": [8.54, 5.4, 8.36], "O85": [1.99, 4.29, 11.29], "O86": [2.57, 0.61, 6.73], "O87": [9.27, 11.73, 6.82], "O88": [14.35, 10.63, 9.37], "O89": [2.57, 0.74, 0.43], "O90": [5.75, -0.14, 0.42], "O91": [3.02, 10.16, 12.54], "O92": [4.43, 5.47, 1.65], "O93": [7.6, 8.12, 4.58], "O94": [12.02, 11.83, 0.25], "O95": [8.65, 11.66, 9.81], "O96": [4.6, 6.82, 11.29], "O97": [10.21, 10.54, 4.2], "O98": [9.96, 2.22, 3.42], "O99": [6.44, 8.77, 0.72], "O100": [10.35, 7.37, 3.17], "O101": [0.09, 10.6, 7.09], "O102": [2.34, 2.74, 2.95], "O103": [8.15, 2.97, 0.99], "O104": [11.69, 1.76, 6.62], "O105": [8.92, 8.48, 7.31], "H106": [4.78, 10.79, 8.33]}}, "gap_in_hse06_ev": 4.67, "gap_in_r2scan_ev": 3.67, "levels": [{"charges": "+1/0", "above_valence_edge_in_hse06_ev": 4.22, "below_conduction_edge_in_hse06_ev": 0.44, "above_valence_edge_in_r2scan_ev": 3.46}, {"charges": "0/−1", "above_valence_edge_in_hse06_ev": 2.21, "below_conduction_edge_in_hse06_ev": 2.45, "above_valence_edge_in_r2scan_ev": 1.52}, {"charges": "+1/−1", "above_valence_edge_in_hse06_ev": 3.22, "below_conduction_edge_in_hse06_ev": 1.45, "above_valence_edge_in_r2scan_ev": 2.49}], "vertical_levels": [{"from_charge": "0", "to_charge": "+1", "above_valence_edge_in_hse06_ev": 3.09, "below_conduction_edge_in_hse06_ev": 1.58}], "u_by_charge_in_hse06_ev": {"0": -2.01}, "states_in_hse06": [{"charge": "+1", "unpaired_electrons": 0, "carriers": "on or beside the defect", "lowest_of_the_charges_tried_at_fermi_levels": "below 3.22 eV", "formation_energy_in_hse06_ev": -3.16, "formation_energy_in_r2scan_ev": -2.44, "correction_included_in_hse06_ev": 0.05, "bonds_of_the_added_H": "O at 0.97 Å", "other_minima": [{"uncorrected_energy_over_this_in_hse06_ev": 0.05, "unpaired_electrons": 0}, {"uncorrected_energy_over_this_in_hse06_ev": 0.29, "unpaired_electrons": 0}], "unpaired_electrons_tried_in_either_method": [0], "starts": {"HSE06": 3, "r²SCAN": 25}, "largest_force_ev_per_angstrom": 0.016, "relaxed_positions_of_atoms_that_moved_over_0.15_angstrom": {"La4": [3.86, 11.68, 10.99], "La31": [6.76, 9.08, 8.31], "O66": [5.52, 9.88, 10.3], "O90": [5.78, -0.32, 0.18], "O95": [8.36, 11.45, 9.72], "H106": [5.05, 9.13, 10.68]}}, {"charge": "0", "unpaired_electrons": 1, "carriers": "on or beside the defect", "formation_energy_in_hse06_ev": 1.06, "formation_energy_in_r2scan_ev": 1.02, "bonds_of_the_added_H": "O at 0.98 Å", "atoms_with_most_spin": [{"atom": "H106", "spin": 0.36}, {"atom": "La31", "spin": 0.15, "from_the_added_atom_angstrom": 3.5, "bonds": "O at 2.32, O at 2.36, O at 2.38, O at 2.45, O at 2.57 Å"}], "other_minima": [{"uncorrected_energy_over_this_in_hse06_ev": 0.35, "unpaired_electrons": 1}, {"uncorrected_energy_over_this_in_hse06_ev": 1.03, "unpaired_electrons": 1}], "unpaired_electrons_tried_in_either_method": [1], "starts": {"HSE06": 3, "r²SCAN": 35}, "largest_force_ev_per_angstrom": 0.022, "relaxed_positions_of_atoms_that_moved_over_0.15_angstrom": {"La1": [8.37, 1.25, 2.45], "La3": [0.17, 2.45, 2.28], "La4": [4.1, 11.46, 10.71], "La7": [10.65, 0.04, 5.38], "La27": [7.23, 0.12, 8.12], "La31": [6.68, 9.01, 8.3], "La32": [4.16, 1.67, 2.12], "O47": [5.82, 7.32, 6.86], "O58": [8.31, 0.56, 4.63], "O66": [6.02, 10.59, 9.92], "O69": [8.27, 2.25, 7.42], "O87": [9.19, 11.6, 6.82], "O89": [2.08, 1.25, 0.96], "O90": [5.72, -0.31, 0.19], "O96": [4.39, 6.88, 11.2], "O98": [10.13, 2.5, 3.18], "O101": [0.04, 10.76, 7.03], "O102": [2.63, 2.85, 3.32], "H106": [4.43, 7.29, 10.3]}}, {"charge": "−1", "unpaired_electrons": 0, "lowest_of_the_charges_tried_at_fermi_levels": "above 3.22 eV", "formation_energy_in_hse06_ev": 3.28, "formation_energy_in_r2scan_ev": 2.54, "correction_included_in_hse06_ev": 0.02, "bonds_of_the_added_H": "La at 2.50, La at 2.55 Å", "other_minima": [{"uncorrected_energy_over_this_in_hse06_ev": 0.18, "unpaired_electrons": 0}, {"uncorrected_energy_over_this_in_hse06_ev": 2.21, "unpaired_electrons": 0}], "unpaired_electrons_tried_in_either_method": [0], "starts": {"HSE06": 3, "r²SCAN": 20}, "largest_force_ev_per_angstrom": 0.03, "relaxed_positions_of_atoms_that_moved_over_0.15_angstrom": {"La1": [8.37, 1.15, 2.47], "La3": [0.04, 2.31, 2.27], "La4": [4.15, 11.54, 10.69], "La7": [10.61, -0.01, 5.37], "La13": [0.56, 5.59, 6.61], "La14": [4.15, 5.68, 7.36], "La15": [5.51, 10.71, 1.94], "La16": [4.33, 4.39, 11.43], "La19": [2.58, 5.06, 3.52], "La20": [1.4, 2.27, 5.5], "La27": [7.19, 0.08, 8.1], "La31": [6.64, 8.94, 8.33], "La32": [4.08, 1.94, 2.2], "La34": [3.29, 7.99, 0.77], "La36": [6.67, 4.41, 2.12], "O47": [5.78, 7.34, 6.81], "O48": [6.25, 10.75, 6.84], "O51": [6.35, 2.17, 3.12], "O53": [-0.03, 0.09, 3.35], "O57": [3.34, 6.59, 5.07], "O58": [8.31, 0.54, 4.69], "O64": [5.06, 2.59, 0.17], "O66": [5.98, 10.55, 9.87], "O69": [8.25, 2.24, 7.43], "O72": [0.37, 4.31, 4.67], "O87": [9.17, 11.54, 6.8], "O89": [2.1, 1.25, 0.93], "O90": [5.84, -0.39, 0.09], "O91": [3.01, 10.31, 12.41], "O92": [4.39, 4.38, 2.4], "O94": [12.07, 11.76, 0.13], "O96": [4.67, 6.42, 12.35], "O98": [10.08, 2.52, 3.3], "O99": [6.55, 8.93, 0.61], "O101": [0.02, 10.76, 7.01], "O102": [2.22, 2.69, 3.38], "H106": [5.39, 7.1, 9.49]}}]}